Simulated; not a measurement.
{"formula": "Tl2SiF6", "space_group": "Fm-3m", "property": "band gap", "method": {"name": "HSE06, without phonons or spin–orbit coupling, but for the values that name the coupling", "program": "dft", "known_error": "In our tests on ten halides of Tl or Pb, HSE06 without spin–orbit coupling missed the measured gap by 0.3 eV on average, either way."}, "notes": ["The change that spin–orbit coupling makes to the gap is from HSE06 made self-consistent with it.", "In our tests on five halides of Tl or Pb, HSE06's gap with the coupling was 0.4 to 1.0 eV narrower than the measured one."], "structure": {"cell": {"a": 8.442}, "sites": [["Tl", "8c", 0.25, 0.25, 0.25], ["Si", "4a", 0, 0, 0], ["F", "24e", 0.2013, 0, 0]], "relaxed_in": "r²SCAN", "starting_structure": "a calculated one from the Materials Project"}, "values": {"band_gap_eV": 6.12, "gap_type": "direct", "valence_top_at": "X", "conduction_bottom_at": "X", "least_direct_gap_eV": 6.12, "band_gap_with_spin_orbit_eV": 5.89, "least_direct_gap_with_spin_orbit_eV": 5.89}, "ground_state": {"method": "r²SCAN", "program": "dft", "energy_above_hull_meV_per_atom": 0, "band_gap_eV": 5.37, "band_gap_with_spin_orbit_eV": 5.12, "magnetic_order": "none"}, "run_times": {"this_property": ["HSE06 single point (9 atoms, 4×4×4 k-mesh): 8 s on 16 vCPUs (AMD EPYC).", "HSE06 single point with band energies (9 atoms, 3×3×3 k-mesh, bands at 1 k-point): 8 s on 16 vCPUs (AMD EPYC).", "HSE06+SOC single point with band energies (9 atoms, 3×3×3 k-mesh, bands at 1 k-point): 33 s on 16 vCPUs (AMD EPYC).", "Together these used 13 vCPU-minutes."]}}